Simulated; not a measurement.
{"formula": "La2PdN2", "space_group": "I4/mmm", "property": "electric field gradients and quadrupole couplings", "method": {"name": "r²SCAN", "program": "dft", "known_error": "In our tests on 74 crystals, 83 quadrupole couplings of various elements lay typically 10% from the measured ones, and within 25% four times in five, though small ones can be far off."}, "notes": ["The gradients are for atoms at rest. Vzz is the tensor's principal value of largest size. A coupling is the size of eQVzz/h, for the isotope's tabulated quadrupole moment Q (Stone, IAEA, INDC(NDS)-0833, 2021)."], "caution": "The crystal's structure or ground state is in some doubt; see the notes after the results.", "structure": {"cell": {"a": 3.729, "c": 12.872}, "sites": [["La", "4e", 0, 0, 0.3495], ["Pd", "2a", 0, 0, 0], ["N", "4e", 0, 0, 0.1652]], "relaxed_in": "r²SCAN", "starting_structure": "a calculated one from the Alexandria database"}, "values": {"sites": {"La": {"Vzz_1e21_V_per_m2": 12.6, "asymmetry": 0.0, "isotope": "139La", "quadrupole_coupling_size_MHz": 62.5, "highest_NQR_line_MHz": 13.4}, "Pd": {"Vzz_1e21_V_per_m2": null}, "N": {"Vzz_1e21_V_per_m2": 2.83, "asymmetry": 0.0, "Vzz_axis": "along c (along its bonds to La and Pd)", "isotope": "14N", "quadrupole_coupling_size_MHz": 1.4, "highest_NQR_line_MHz": 1.05}}}, "ground_state": {"method": "r²SCAN", "program": "dft", "energy_above_hull_meV_per_atom": 0, "magnetic_order": "none"}, "notes_on_the_results": {"notes": ["In 10²¹ V/m², Vzz comes out as −21.3 (asymmetry 0.00) at Pd. That isn't given as a value, since it's what is left of large parts that cancel, on which our codes have disagreed.", "By Löwdin's projections, N's p orbital along the axis of Vzz holds 1.31 electrons, and the two across it 1.41 each on average. These counts move charge from anions to cations, so they compare only between sites with like neighbours, and to about 0.03 electron. In our tests an imbalance of under 0.2 electron followed the gradient poorly.", "The remaining notes are on the crystal's structure and ground state.", "In r²SCAN, a gap as narrow as this crystal's is often half the real one, or less."]}, "run_times": {"this_property": ["r²SCAN single point with electric field gradients (5 atoms, 400 k-points): 7 s on 4 vCPUs (AMD EPYC).", "r²SCAN single point (5 atoms, 400 k-points): 6 s on 4 vCPUs (AMD EPYC).", "Together these used 52 vCPU-seconds."]}}